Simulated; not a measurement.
{"formula": "Mn3PdAl4", "space_group": "Pmmm", "property": "orbital make-up of the electronic states", "method": {"name": "r²SCAN, with Löwdin's projections of the states", "program": "our DFT code", "known_error": "In our tests on 61 crystals, our DFT code and VASP agreed within 0.05 eV on a centre and 1 point on a share nine times in ten, but another choice of orbitals often changes a share by 10 to 60% of itself, and typically moves a centre by 0.1 eV, or by 0.3 for an early metal's d and 0.7 for a metal's p."}, "notes": ["Our DFT code projects the states on free atoms' orbitals, made orthogonal by Löwdin's method, and our own script averages over energy, so counts and shares are approximate.", "A shell's centre is the mean energy of the middle 80% of its filled states, over all its element's atoms, and its marks are the means around their 10% and 90% points. Its count includes its share of the bonds, so a formally empty shell has one too.", "Energies are from the Fermi level, and states are counted down to −12 eV, or −17 for Al 3p. A shell may have gaps between its marks, so its centre is a mean and needn't be a level. Weight in a distant band can pull a mark far out, and the centre too.", "Densities of states are of both spins, and are converged to about 5%, except beside narrow peaks and in dips. Those at the Fermi level are averaged over about 0.1 eV, so beside a steep edge they take in its tail.", "The rest of the states lies in shells that aren't named, such as most elements' outer s, or in no orbital, as between the atoms. Most metals' empty p shells aren't projected on, so their neighbours' counts and shares take in part of that weight.", "The remaining notes are on the crystal's structure and ground state.", "r²SCAN can give a metal moments that are too large, or that the real one lacks, and can choose the wrong order.", "r²SCAN's large moments on Mn made several metals' volumes over 5% too large in our tests."], "structure": {"cell": {"a": 3.421, "b": 4.029, "c": 8.098}, "sites": [["Mn", "1a", 0, 0, 0], ["Mn", "2r", 0, 0.5, 0.2443], ["Pd", "1c", 0, 0, 0.5], ["Al", "1f", 0.5, 0.5, 0], ["Al", "1h", 0.5, 0.5, 0.5], ["Al", "2s", 0.5, 0, 0.2483]], "relaxed_in": "r²SCAN", "starting_structure": "a calculated one from the Alexandria database"}, "values": {"filled_shells": {"Mn 3d": {"electrons_per_atom": 5.8, "centre_eV": -2.45, "lower_mark_eV": -4.4, "upper_mark_eV": -0.7}, "Pd 4d": {"electrons_per_atom": 9.3, "centre_eV": -4.17, "lower_mark_eV": -5.8, "upper_mark_eV": -2.2}, "Al 3p": {"electrons_per_atom": 2.4, "centre_eV": -3.86, "lower_mark_eV": -7.6, "upper_mark_eV": -0.8}}, "states_at_the_fermi_level_per_eV_per_atom": 0.44, "mean_states_per_eV_per_atom_in_ranges_from_the_fermi_level": {"−1.5 to 0 eV": 0.6, "−0.3 to 0 eV": 0.5, "0 to 0.3 eV": 0.36, "0 to 1.5 eV": 0.45}, "shares_at_the_fermi_level_percent": {"Mn 3d": 60, "Al 3p": 24, "Pd 4d": 6, "the rest": 10}, "states_at_the_fermi_level_per_eV_per_atom_of_its_element": {"Mn 3d": 0.72, "Pd 4d": 0.21, "Al 3p": 0.21}}, "ground_state": {"method": "r²SCAN", "program": "our DFT code", "energy_above_hull_meV_per_atom": 38, "magnetic_order": "antiferromagnetic"}, "notes_on_the_results": {"notes": ["Within 1.5 eV of the Fermi level the density of states, per eV and atom and averaged over about 0.1 eV, is highest (0.81) at the upper end of that range. Within 1.5 eV of the Fermi level it is lowest (0.33) at +0.35 eV."]}, "run_times": {"this_property": ["Our DFT code, r²SCAN single point with density of states (16 atoms, 225 k-points, 1,280-point k-mesh for the density of states, spin-polarised): 77 s on 16 vCPUs (AMD EPYC)."]}}